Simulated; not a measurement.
{"formula": "Sr2Si", "space_group": "Pnma", "property": "self-trapping of a carrier as a small polaron", "of": {"carrier": "hole"}, "method": {"name": "r²SCAN supercell at one k-point, searched from several distortions in PBEsol, with the carrier's self-interaction avoided by taking its energy from an orbital of the distorted, neutral cell and its forces from a run with a twentieth of it", "program": "VASP 6.6.1, with our DFT code for the permittivities", "known_error": "In 34 cases in oxides and halides, of which only three were free holes, it agreed with measurement on whether a carrier traps itself."}, "notes": ["The supercell has 48 atoms, and its images lie 12.6 Å apart. In that cell, at one mean-value k-point, away from Γ, VASP relaxed three starting distortions with PBEsol, in which none bound the hole, and then the likeliest of them with r²SCAN. In r²SCAN, at that k-point, the undistorted cell's highest filled orbital is 63% on Si and 37% on Sr, counting only what lies within spheres about the atoms.", "A starting distortion around a single atom was calculated for Si and Sr."], "values": {"trapping_energy_eV": 0.0}, "structure": {"cell": {"a": 8.132, "b": 5.142, "c": 9.58}, "sites": [["Sr", "4c", 0.0187, 0.25, 0.1739], ["Sr", "4c", 0.1506, 0.25, 0.5785], ["Si", "4c", 0.2532, 0.25, 0.8985]], "relaxed_in": "r²SCAN", "starting_structure": "a measured one from the Crystallography Open Database"}, "ground_state": {"method": "r²SCAN", "program": "our DFT code", "energy_above_hull_meV_per_atom": 0, "magnetic_order": "none"}, "notes_on_the_results": {"notes": ["No self-trapped hole was found. From the likeliest starting structure it spread too far to count as localised in both functionals, even when the forces that it exerts on the atoms were artificially increased. So the trapping energy is given as 0. A large polaron, wider than the cell, isn't ruled out.", "The remaining notes are on the crystal's structure and ground state.", "At its size, the gap in r²SCAN is typically 20 to 40% too narrow, by our tests, and can be under half the real one."]}, "run_times": {"this_property": ["Our DFT code, r²SCAN single point (12 atoms, 24 k-points): 4 s on 4 vCPUs (Intel Xeon 6975P-C).", "Our DFT code, r²SCAN DFPT Γ-point phonons, permittivity and Born charges with their ground state (12 atoms, 108 k-points, further k-points of its own for the field's response): 5.6 min on 4 vCPUs (Intel Xeon 6975P-C)."]}}